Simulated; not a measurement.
{"material": "amorphous SiO₂/largely crystalline HfO₂ with an oxide layer of 75% Al and 25% Pb", "family": "dipole layers between amorphous silica and largely crystalline hafnia", "design": {"dopant": "Pb", "codopant": "Al", "share": 75}, "added_cations_1e14_per_cm2": {"Al": 5.44, "Pb": 1.81}, "method": "Learned potentials made this structure. NEP89 quenched the two films, and PET-MAD relaxed them, and then, with every mass set to 25 u, melted the middle of the stack at 5000 K, held it at 3200 K for 4.5 ps, cooled it to 1400 K in 9 ps and then to 100 K, and relaxed it. r²SCAN at 500 eV (PAW, Γ point, dipole correction) then relaxed it for up to 12 steps, towards 0.12 eV/Å. Atoms tagged 0 stayed where the potentials put them, and those tagged 2 moved as one body. The undoped stacks' and crystalline oxides' values were calculated beforehand in the DFT code, with the same PAW files. A threshold shift is the vacuum step of a blank, which is the same stack with a layer of HfO₂, less this stack's.", "check_against_measurements": "This method missed its check: for six elements, differences between mean shifts were 0.32 V off, where 0.25 was allowed and predicting no change gives 0.44. That supports a large change's direction, and not its size. The other quantities are unchecked. Measured with Al alone, in other stacks: +40 mV for each 10¹⁴/cm² (Suarez-Segovia et al., IEEE Electron Device Letters), and +0.12 V for 0.56 nm of its oxide (Zheng et al., IEEE Transactions on Electron Devices, 2022). No measured shift was compared for Pb.", "limits": "There is no silicon channel, gate metal or fixed charge, and the layer was put at the interface by hand. The potentials have no explicit long-range electrostatics. PET-MAD's energies favour large dipoles more than r²SCAN's do, so it probably exaggerates differences between layers. The slab's free faces can set its gap. The melt's height is fixed by an assumed volume for each oxide, which the added thickness mostly repeats.", "note": "This is one small glass. Its step scatters from glass to glass by 0.6 to 1.2 V, depending on the layer, so only the mean of many is a prediction. A state's shares are as the DFT code divides it among the atoms, and another division would give other shares.", "zero_of_the_shifts": "The blank only adds HfO₂ to HfO₂, which should shift nothing, yet its vacuum step lies 0.26 ± 0.05 V from that of the stack with no layer, for an unknown cause. So the zero of these shifts is unsure by about that much, and those from the blank were mostly more negative than the measured ones. This layer's mean shift is negative from the blank and positive from the stack with no layer, so the calculation doesn't show which way it moves a threshold.", "threshold_shift_of_all_cells_V": {"mean": -0.208, "standard_error": 0.081, "cells": 128, "mean_from_the_stack_with_no_layer": 0.057}, "r2SCAN": {"vacuum_step_hafnia_less_silica_eV": -1.368, "slab_gap_eV": 3.984, "highest_filled_state_shares": {"O": 0.78, "Si": 0.02, "Hf": 0.02, "Al": 0.01, "Pb": 0.17}, "lowest_empty_state_shares": {"O": 0.36, "Si": 0.0, "Hf": 0.04, "Al": 0.01, "Pb": 0.59}, "threshold_shift_V": 0.091, "largest_force_left_eV_per_angstrom": 0.065, "dopants": {"Al": {"effective_coordination_number": 4.03, "oxygen_bond_angstrom": 1.778, "share_of_its_oxygens_on_Si": 0.27, "share_of_its_oxygens_on_Hf": 0.64}, "Pb": {"effective_coordination_number": 4.17, "oxygen_bond_angstrom": 2.486, "share_of_its_oxygens_on_Si": 0.33, "share_of_its_oxygens_on_Hf": 0.56}}, "Si_O_Si_bridges": 45, "oxygens_on_one_Si": 7, "O_O_bonds": 0}, "structure_from_the_learned_potentials": {"cell_angstrom": [10.5, 10.5, 29.0], "elements": "O O O O O O Si O Si Si Si O O O O O Si Si Si O O O O O O Si Si Si O O O Si O O O O Si O O O O Si O O O O Si Si O O Si Si O O Si O O O O O Si Si Si Si O O O Si O O O Si O O Hf O O Hf Hf Hf O O O Hf O O O O Hf O O O Hf O O Hf O O O O Hf O Hf O O Hf O O O O O O Hf Hf Hf O Hf Hf O O O Hf Hf O Hf O O O Hf O Hf O O O O O O O O Hf Hf O O Hf Al Al O Al Pb O Pb Al O O O Al O O O O Al O O", "tags": "0100011001001011101011011001110111101000011011110111000011000001101010102222111211211221221221212221112212222111221111111222111212112121212222111111111111111111111", "positions_angstrom": [[2.609, 7.785, 8.41], [9.101, 5.916, 11.836], [5.663, 5.964, 8.627], [4.306, 8.141, 6.461], [8.296, 1.01, 6.298], [7.055, 7.711, 12.171], [8.814, 1.59, 12.1], [8.242, 5.737, 7.622], [5.286, 4.387, 8.56], [10.477, 5.427, 11.146], [10.488, 8.053, 6.575], [6.395, 3.799, 7.551], [1.126, 5.111, 12.282], [2.153, 3.563, 5.841], [5.623, 3.78, 10.024], [0.856, 9.641, 9.841], [2.621, 4.785, 11.685], [8.825, 5.439, 6.135], [1.245, 7.857, 9.376], [3.838, 4.085, 7.898], [5.116, 1.308, 10.393], [3.306, 3.722, 12.691], [0.274, 1.742, 6.131], [7.64, 2.087, 11.045], [6.151, 9.847, 13.382], [6.728, 1.001, 6.628], [0.624, 3.317, 6.376], [6.077, 9.002, 11.992], [7.845, 6.98, 9.826], [9.841, 0.659, 11.092], [6.477, 1.127, 8.256], [5.779, 0.174, 9.44], [0.66, 6.473, 10.093], [6.542, 9.756, 10.583], [5.75, 2.874, 12.482], [6.797, 8.0, 7.646], [1.023, 3.461, 9.481], [1.538, 8.068, 6.058], [9.853, 0.628, 8.326], [2.889, 5.972, 6.386], [6.051, 10.086, 6.204], [3.215, 7.682, 12.115], [1.206, 1.851, 9.698], [4.785, 4.361, 5.482], [4.092, 1.738, 14.219], [2.353, 4.116, 10.202], [4.588, 3.103, 13.566], [0.162, 0.618, 9.678], [9.567, 6.902, 5.838], [10.257, 4.05, 10.306], [7.397, 10.306, 14.365], [8.364, 7.296, 11.318], [9.976, 4.324, 5.806], [4.895, 9.647, 8.526], [7.15, 6.618, 8.439], [6.222, 2.207, 5.644], [2.777, 7.869, 13.656], [1.956, 8.2, 11.17], [7.487, 4.775, 5.372], [0.604, 3.731, 7.93], [3.409, 4.463, 6.364], [5.507, 8.925, 7.208], [6.265, 3.812, 5.931], [6.062, 2.522, 10.962], [4.543, 8.535, 11.774], [0.049, 7.833, 8.227], [9.67, 2.713, 12.842], [2.859, 7.511, 6.826], [9.486, 8.413, 11.436], [9.984, 9.557, 6.226], [7.081, 0.807, 15.638], [9.77, 0.587, 6.719], [8.864, 3.637, 21.614], [1.872, 8.888, 21.62], [7.115, 10.302, 22.099], [3.615, 1.242, 23.628], [1.9, 4.63, 18.017], [1.632, 9.133, 14.738], [1.793, 3.334, 19.557], [5.366, 2.389, 23.202], [8.814, 7.26, 17.624], [7.069, 4.678, 19.896], [3.62, 8.933, 23.579], [0.127, 0.786, 18.395], [7.188, 7.462, 19.694], [1.868, 6.166, 21.811], [7.118, 6.492, 23.623], [3.527, 5.617, 16.261], [7.116, 5.051, 22.097], [1.867, 3.638, 21.616], [8.844, 4.684, 17.97], [5.37, 3.635, 21.615], [3.616, 10.301, 22.102], [5.845, 9.72, 17.833], [8.866, 8.886, 21.617], [7.103, 6.0, 18.217], [0.118, 6.492, 23.625], [5.365, 0.914, 21.813], [7.117, 1.243, 23.623], [1.744, 1.922, 18.092], [0.123, 6.009, 18.196], [1.866, 7.139, 18.009], [8.866, 2.389, 23.199], [3.618, 3.684, 23.573], [5.347, 7.057, 18.044], [1.869, 7.637, 23.203], [1.867, 0.916, 21.812], [0.116, 1.244, 23.626], [3.618, 6.49, 23.624], [6.84, 2.205, 19.024], [6.898, 5.598, 16.203], [3.611, 4.787, 19.974], [0.117, 10.303, 22.101], [3.617, 5.051, 22.097], [8.784, 8.674, 19.527], [3.62, 7.58, 19.772], [5.254, 3.34, 19.527], [3.587, 6.08, 18.373], [0.112, 4.783, 19.886], [0.829, 9.936, 13.151], [8.926, 9.854, 17.719], [5.368, 7.638, 23.199], [1.867, 2.389, 23.201], [0.116, 8.934, 23.577], [5.424, 8.691, 19.454], [3.729, 10.095, 19.862], [9.012, 1.911, 17.818], [8.867, 0.913, 21.811], [1.855, 8.589, 19.502], [5.365, 8.886, 21.614], [7.137, 0.646, 17.631], [7.234, 10.05, 19.962], [5.368, 6.163, 21.809], [2.178, 3.098, 15.505], [7.114, 8.935, 23.573], [0.011, 7.531, 19.62], [7.117, 3.686, 23.575], [0.335, 5.359, 16.159], [0.114, 3.685, 23.572], [0.116, 5.053, 22.098], [8.867, 7.638, 23.202], [8.868, 6.165, 21.811], [0.007, 10.042, 19.976], [8.75, 3.267, 19.409], [0.448, 9.253, 11.623], [9.089, 8.576, 16.384], [3.498, 6.137, 11.655], [3.231, 0.809, 18.546], [1.309, 2.012, 13.448], [2.141, 0.356, 15.431], [8.819, 4.33, 15.549], [1.985, 4.659, 16.2], [5.178, 4.084, 14.665], [4.237, 1.398, 17.216], [0.005, 2.234, 19.851], [3.274, 1.666, 15.777], [0.221, 8.468, 15.87], [8.338, 0.551, 13.252], [1.858, 10.019, 18.137], [8.084, 9.015, 15.06], [5.215, 5.008, 16.082], [5.246, 4.497, 17.871], [3.599, 2.233, 19.71]]}, "structure_after_r2SCAN": {"cell_angstrom": [10.5, 10.5, 29.0], "elements": "O O O O O O Si O Si Si Si O O O O O Si Si Si O O O O O O Si Si Si O O O Si O O O O Si O O O O Si O O O O Si Si O O Si Si O O Si O O O O O Si Si Si Si O O O Si O O O Si O O Hf O O Hf Hf Hf O O O Hf O O O O Hf O O O Hf O O Hf O O O O Hf O Hf O O Hf O O O O O O Hf Hf Hf O Hf Hf O O O Hf Hf O Hf O O O Hf O Hf O O O O O O O O Hf Hf O O Hf Al Al O Al Pb O Pb Al O O O Al O O O O Al O O", "tags": "0100011001001011101011011001110111101000011011110111000011000001101010102222111211211221221221212221112212222111221111111222111212112121212222111111111111111111111", "positions_angstrom": [[2.609, 7.785, 8.41], [9.089, 5.898, 11.851], [5.663, 5.964, 8.627], [4.306, 8.141, 6.461], [8.296, 1.01, 6.298], [6.994, 7.689, 12.128], [8.74, 1.59, 12.001], [8.242, 5.737, 7.622], [5.286, 4.387, 8.56], [10.454, 5.392, 11.129], [10.488, 8.053, 6.575], [6.395, 3.799, 7.551], [1.131, 5.072, 12.247], [2.153, 3.563, 5.841], [5.582, 3.774, 10.02], [0.85, 9.654, 9.822], [2.615, 4.773, 11.591], [8.825, 5.439, 6.135], [1.243, 7.815, 9.371], [3.838, 4.085, 7.898], [5.098, 1.278, 10.369], [3.342, 3.621, 12.432], [0.274, 1.742, 6.131], [7.652, 2.113, 10.875], [5.908, 9.87, 13.184], [6.728, 1.001, 6.628], [0.624, 3.317, 6.376], [6.006, 8.961, 11.849], [7.855, 6.94, 9.824], [9.828, 0.69, 11.053], [6.477, 1.127, 8.256], [5.786, 0.167, 9.415], [0.6, 6.417, 10.047], [6.582, 9.728, 10.501], [5.827, 2.782, 12.434], [6.797, 8.0, 7.646], [1.005, 3.452, 9.463], [1.538, 8.068, 6.058], [9.853, 0.628, 8.326], [2.889, 5.972, 6.386], [6.051, 10.086, 6.204], [3.19, 7.68, 12.008], [1.231, 1.849, 9.682], [4.785, 4.361, 5.482], [4.026, 1.715, 14.061], [2.321, 4.175, 10.098], [4.563, 3.045, 13.388], [0.176, 0.626, 9.663], [9.567, 6.902, 5.838], [10.236, 3.988, 10.327], [7.161, 10.332, 14.138], [8.334, 7.275, 11.318], [9.976, 4.324, 5.806], [4.895, 9.647, 8.526], [7.15, 6.618, 8.439], [6.222, 2.207, 5.644], [2.783, 7.957, 13.537], [1.893, 8.131, 11.082], [7.487, 4.775, 5.372], [0.604, 3.731, 7.93], [3.409, 4.463, 6.364], [5.507, 8.925, 7.208], [6.265, 3.812, 5.931], [6.065, 2.495, 10.889], [4.497, 8.484, 11.518], [0.049, 7.833, 8.227], [9.536, 2.684, 12.855], [2.859, 7.511, 6.826], [9.444, 8.401, 11.427], [9.984, 9.557, 6.226], [6.849, 0.845, 15.372], [9.77, 0.587, 6.719], [8.564, 3.717, 21.166], [1.572, 8.968, 21.173], [6.815, 10.381, 21.651], [3.315, 1.322, 23.18], [1.624, 4.721, 17.562], [1.603, 9.195, 14.643], [1.492, 3.432, 19.121], [5.066, 2.469, 22.754], [8.577, 7.326, 17.229], [6.77, 4.759, 19.459], [3.32, 9.013, 23.131], [-0.16, 0.892, 17.98], [6.904, 7.555, 19.256], [1.568, 6.246, 21.363], [6.818, 6.572, 23.175], [3.257, 5.757, 15.818], [6.816, 5.131, 21.65], [1.567, 3.718, 21.169], [8.556, 4.76, 17.517], [5.07, 3.715, 21.167], [3.316, 10.381, 21.654], [5.454, 9.806, 17.408], [8.566, 8.966, 21.169], [6.831, 6.085, 17.805], [-0.182, 6.572, 23.178], [5.065, 0.994, 21.366], [6.817, 1.323, 23.176], [1.482, 2.013, 17.669], [-0.16, 6.083, 17.744], [1.585, 7.236, 17.565], [8.566, 2.469, 22.751], [3.318, 3.764, 23.125], [5.052, 7.139, 17.628], [1.569, 7.717, 22.755], [1.567, 0.996, 21.365], [-0.184, 1.324, 23.178], [3.319, 6.57, 23.176], [6.558, 2.291, 18.683], [6.617, 5.814, 15.8], [3.311, 4.862, 19.526], [-0.183, 10.382, 21.654], [3.317, 5.131, 21.649], [8.531, 8.731, 19.101], [3.32, 7.652, 19.352], [4.917, 3.382, 19.064], [3.294, 6.169, 17.95], [-0.175, 4.868, 19.434], [0.845, 9.958, 13.029], [8.667, 9.916, 17.334], [5.068, 7.718, 22.751], [1.567, 2.468, 22.753], [-0.184, 9.014, 23.129], [5.12, 8.746, 19.011], [3.438, 10.167, 19.465], [8.708, 1.981, 17.435], [8.567, 0.993, 21.363], [1.562, 8.663, 19.073], [5.065, 8.966, 21.166], [6.834, 0.685, 17.371], [6.959, 10.149, 19.468], [5.068, 6.243, 21.361], [2.041, 3.206, 15.129], [6.814, 9.014, 23.126], [-0.259, 7.59, 19.199], [6.817, 3.765, 23.127], [0.077, 5.456, 15.698], [-0.186, 3.765, 23.124], [-0.183, 5.133, 21.651], [8.568, 7.718, 22.754], [8.568, 6.245, 21.363], [-0.275, 10.116, 19.538], [8.449, 3.361, 18.972], [0.402, 9.242, 11.554], [8.884, 8.648, 16.029], [3.483, 6.12, 11.626], [2.944, 0.91, 18.22], [1.253, 1.993, 13.189], [2.009, 0.486, 15.23], [8.522, 4.53, 15.006], [1.731, 4.782, 15.75], [5.063, 4.114, 14.432], [4.066, 1.643, 17.035], [-0.277, 2.322, 19.424], [3.122, 1.814, 15.558], [0.025, 8.58, 15.551], [8.155, 0.504, 13.033], [1.605, 10.113, 17.739], [7.813, 9.002, 14.764], [4.959, 5.194, 15.707], [4.967, 4.606, 17.448], [3.251, 2.307, 19.413]]}, "run_times": ["melt and quench of 2 cells with the learned potential PET-MAD, 64 runs (163 atoms): 2,264 to 5,360 s each on 4 vCPUs (AMD EPYC, Intel Xeon).", "r²SCAN relaxation, 128 runs (163 atoms): 98 to 851 s each on 16 vCPUs (AMD EPYC, Intel Xeon).", "HSE06 single point, 4 runs (163 atoms): 408 to 839 s each on 16 vCPUs (AMD EPYC, Intel Xeon)."]}